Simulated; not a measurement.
{"formula": "Ti4CuZn3", "space_group": "P4/mmm", "property": "plasma frequency and Fermi velocity", "method": {"name": "r²SCAN", "program": "The DFT code and BoltzTraP2 26.3.1", "known_error": "In our tests on 28 metals, its plasma frequencies missed the measured ones by 13% in the median and were mostly too high, most of all in the magnets Fe and FeSn, at 1.7 and 2.6 times the measured."}, "notes": ["BoltzTraP2 interpolated the bands from 168 irreducible k-points. The sums over the Fermi surface are at 300 K, without spin–orbit coupling. The plasma frequency is Drude's, unscreened. All electrons are taken to have one mean free path λ, which isn't calculated. Correlations that make electrons heavier are left out.", "These are the figures of the magnetic order that is given, and can change much with that order.", "The remaining notes are on the crystal's structure and ground state.", "r²SCAN can give a metal moments that are too large, or that the real one lacks, and can choose the wrong order."], "caution": "The crystal's structure or ground state is in some doubt; see the notes after the results.", "values": {"plasma_frequency_eV": 4.5, "rms_fermi_velocity_1e5_m_per_s": 4.65, "resistivity_times_mean_free_path_1e-16_ohm_m2": 11.8, "lowest_plasma_frequency_eV": 3.65, "highest_plasma_frequency_eV": 4.88, "resistivity_times_mean_free_path_along_best_axis_1e-16_ohm_m2": 9.62, "resistivity_times_mean_free_path_along_worst_axis_1e-16_ohm_m2": 21.4}, "structure": {"cell": {"a": 3.967, "c": 7.665}, "sites": [["Ti", "4i", 0, 0.5, 0.2463], ["Cu", "1a", 0, 0, 0], ["Zn", "1b", 0, 0, 0.5], ["Zn", "1c", 0.5, 0.5, 0], ["Zn", "1d", 0.5, 0.5, 0.5]], "relaxed_in": "r²SCAN", "starting_structure": "a calculated one from the Alexandria database"}, "ground_state": {"method": "r²SCAN", "program": "dft", "energy_above_hull_meV_per_atom": 20, "magnetic_order": "antiferromagnetic", "kind_of_order_is_decided_in_this_method": false}, "notes_on_the_results": {"notes": ["The plasma frequency is 4.88 eV in the ab plane and 3.65 along c, with a root mean square of 4.50. On their own k-mesh, these sums have 0.54 states per eV and atom at the Fermi level.", "The resistivity times λ is 9.62 × 10⁻¹⁶ Ω m² in the ab plane and 21.4 along c, with a harmonic mean of 11.8.", "The remaining notes are on the crystal's structure and ground state.", "The crystal's relaxation moved far from the starting structure.", "The magnetic order is undecided, since the lowest states are too close to rank with confidence."]}, "run_times": {"this_property": ["r²SCAN single point with band energies, 3 runs (8 atoms, 810 k-points, spin-polarised): from 17 s (bands at 72 k-points) to 28 s (bands at 320 k-points) on 16 vCPUs (AMD EPYC), summing to 67 s.", "BoltzTraP2, band interpolation and Boltzmann transport, 2 runs (8 atoms, 16 bands): 7 s (168 irreducible k-points) and 9 s (72 irreducible k-points) on 4 vCPUs (Intel Xeon).", "Together these used 19 vCPU-minutes."]}}